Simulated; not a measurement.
{"formula": "LaMgAl", "space_group": "Imma", "property": "electric field gradients and quadrupole couplings", "method": {"name": "r²SCAN", "program": "dft", "known_error": "In our tests on 74 crystals, 83 quadrupole couplings of various elements lay typically 10% from the measured ones, and within 25% four times in five, though small ones can be far off."}, "notes": ["The gradients are for atoms at rest. Vzz is the tensor's principal value of largest size. A coupling is the size of eQVzz/h, for the isotope's tabulated quadrupole moment Q (Stone, IAEA, INDC(NDS)-0833, 2021)."], "caution": "Some of these results are doubtful; see the notes after them.", "values": {"sites": {"La": {"Vzz_1e21_V_per_m2": 9.66, "asymmetry": 0.84, "isotope": "139La", "quadrupole_coupling_size_MHz": 48.1, "highest_NQR_line_MHz": 9.52}, "Mg": {"Vzz_1e21_V_per_m2": 0.39, "asymmetry": 0.45, "isotope": "25Mg", "quadrupole_coupling_size_MHz": 1.87, "highest_NQR_line_MHz": 0.542}, "Al": {"Vzz_1e21_V_per_m2": 1.97, "asymmetry": 0.07, "Vzz_axis": "at 44° to its shortest bond (to Mg)", "isotope": "27Al", "quadrupole_coupling_size_MHz": 6.98, "highest_NQR_line_MHz": 2.09}}}, "structure": {"cell": {"a": 5.856, "b": 6.102, "c": 8.34}, "sites": [["La", "4e", 0, 0.25, 0.6393], ["Mg", "4c", 0.25, 0.25, 0.25], ["Al", "4a", 0, 0, 0]], "relaxed_in": "r²SCAN", "starting_structure": "a calculated one from the Alexandria database"}, "ground_state": {"method": "r²SCAN", "program": "dft", "energy_above_hull_meV_per_atom": 4, "magnetic_order": "none"}, "notes_on_the_results": {"notes": ["Among the atoms of Al, Vzz lies along 2 different directions.", "By Löwdin's projections, Al's p orbital along the axis of Vzz holds 0.79 electrons, and the two across it 0.94 each on average. These counts move charge from anions to cations, so they compare only between sites with like neighbours, and to about 0.03 electron. In our tests an imbalance of under 0.2 electron followed the gradient poorly.", "At La and Mg, a coarser mesh of k-points may change the gradient by up to a quarter, or by 0.04 × 10²¹ V/m² where it is small.", "Where the asymmetry is near 1, Vzz's sign and axis say little."]}, "run_times": {"this_property": ["r²SCAN single point with electric field gradients, 2 runs (6 atoms): 8 s (1,296 k-points) and 10 s (14×14×14 k-mesh) on 16 vCPUs (AMD EPYC).", "r²SCAN single point (6 atoms, 576 k-points): 17 s on 4 vCPUs (AMD EPYC).", "Together these used 5.9 vCPU-minutes."]}}